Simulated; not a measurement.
{"formula": "CoPdP", "space_group": "P4/nmm", "property": "optical response and colour of a metal", "method": {"name": "r²SCAN", "program": "dft", "known_error": "In our tests on 21 metals, its reflectance near 633 nm missed the measured one by 4 percentage points in the median, but by 19 to 28 in copper, TiN and AuAl₂, and in an earlier test by 38 in VN."}, "notes": ["The spectrum is that of independent particles, without local fields or spin–orbit coupling. The free electrons' damping isn't calculated, but taken as 0.1 eV. The transitions between bands are smeared by 0.1 eV, and their lifetimes, which would smooth peaks and dips, are left out.", "A reflectance is a flat surface's at normal incidence, and the colour is that of its mirror reflection in daylight. They and ε are means over polarisations. The film is free-standing and has that mean ε, and the sunlight is AM1.5G. The sphere is far smaller than the wavelength, and a value for a range is a mean over photon energy. The dip is the lowest clear local minimum from 390 to 750 nm, and its place is only rough.", "The lowest plasmon is taken as the first energy at which ε₁ rises through zero with an ε₂ under 2, or under 5 if that zero is sharp. The strongest peak of energy loss can lie far higher. Over 8 eV ε₁ often grazes zero, so the plasmon can be many eV wide, and another zero could have counted. Its energy hasn't been tested against measurement."], "values": {"unscreened_plasma_energy_of_free_electrons_eV": 2.54, "polarisation_of_plasmon_and_onset": "none, as they are those of the mean ε", "lowest_plasmon_eV": 20.15, "interband_onset_eV": null, "reflectance_percent": {"450 nm": 39, "550 nm": 47, "633 nm": 47, "650 nm": 47}, "permittivity_at_633_nm": {"ε1": 4.3, "ε2": 14}, "dip_in_reflectance": {"wavelength_nm": 440, "reflectance_percent": 38}, "interband_ε2": {"0.5 eV": 47, "0.75 eV": 40, "1 eV": 30, "1.25 eV": 24, "1.5 eV": 24, "2 eV": 14, "3 eV": 12, "5 eV": 9.4}, "colour_CIELAB": {"L*": 74, "a*": -3, "b*": 7, "C*": 8}, "sunlight_absorbed_by_an_opaque_piece_percent": 49, "daylight_through_a_10_nm_film_percent": 28, "width_of_hyperbolic_range_eV": 0.0, "absorption_of_a_small_sphere_in_water_um2_per_um3": {"400 to 700 nm": 14, "700 to 1350 nm": 5.6}, "mean_interband_ε2_from_800_to_2500_nm": 32}, "structure": {"origin_choice": 2, "cell": {"a": 3.584, "c": 5.801}, "sites": [["Co", "2a", 0.75, 0.25, 0], ["Pd", "2c", 0.25, 0.25, 0.3809], ["P", "2c", 0.25, 0.25, 0.7806]], "relaxed_in": "r²SCAN", "starting_structure": "a calculated one from the Materials Project"}, "ground_state": {"method": "r²SCAN", "program": "dft", "energy_above_hull_meV_per_atom": 0, "magnetic_order": "none"}, "notes_on_the_results": {"notes": ["The DFT code found the electrons' ground state again for the spectrum, with its own PAW datasets, at the structure that an earlier build had relaxed. The spectrum's ε₁ includes, at each photon energy, the part from the empty bands above those that are summed, and from the atoms' cores where their datasets allow that.", "The free electrons' plasma energy is 2.54 eV (2.5 across c and 2.6 along c). The mean ε₁ first rises through zero at 0.35 eV, but with an ε₂ of 62 that is too damped to count as a plasmon. The lowest zero that is sharp, or has little loss, is the plasmon at 20.15 eV.", "Up to 8 eV, the mean ε₂ of the transitions between bands has a local peak of 14 at 3.6 eV. It is already over 1 at 0.3 eV, the lowest energy that is looked at, so no onset is given. A clear window, in which it stays under 1 just above the plasmon, is looked for only where the plasmon lies under 5 eV.", "At 633 nm, by axis, ε is 9.8 + 13i across c and −6.8 + 15i along c. Depending on the polarisation, it reflects 41% across c and 60% along c, a contrast of 19 points.", "The absorption of a small sphere of it in water has no strong, clear peak between 0.5 and 5 eV, but rises to 55 μm² per μm³ by 5 eV. The sphere's plasmon needs ε₁ near −3.5 and a small ε₂.", "From 3.77 eV to 4.98 eV, ε₁ is negative for one polarisation and positive for another, and that is the widest of several such stretches. But to count as hyperbolic it has to be larger in size than ε₂ in both, and no such range is 0.05 eV wide. Within that stretch it comes nearest at 3.92 eV, where ε is −1.5 + 13i across c and 3.5 + 10i along c.", "ε₁ only grazes zero at the plasmon of 20.15 eV, so a small change in ε₁ would remove that crossing. At energies just above the plasmon it stays under 0.04, and it turns negative again at 20.72 eV. Its widest positive stretch after that is from 21.18 eV to the spectrum's end, at 24.00 eV."]}, "run_times": {"this_property": ["r²SCAN single point with independent-particle optics (6 atoms, 720 k-points, 46 empty bands, k·p interpolation between 180 of the k-points): 42 s on 16 vCPUs (Intel Xeon)."]}}